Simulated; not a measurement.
{"material": "amorphous InGaZnO₄", "defect": "W in place of Ga", "method": "These results are calculated by density functional theory, in the hybrid HSE06 unless a key names another functional. The film is modelled by 6 periodic cells, with no surface, which were chosen from 8 for a low energy and a wide gap. First the learned potential PET-MAD-S 1.6 quenched them from the melt at about 60 K/ps, with springs to keep hot anions from pairing. r²SCAN then aged each by keeping whichever of over 100 local disturbances lowered it, and r²SCAN+rVV10 relaxed it to zero stress. Plain r²SCAN then relaxed its atoms once more. Each site is a random Ga atom of a cell. The film only relaxes about the defect, and isn't melted or annealed with it, so an impurity that was there during growth may be bonded otherwise. Our plane-wave PAW DFT code relaxed each charge at fixed volume and spin, first in r²SCAN (500 eV) from distorted starts and from the neighbouring charges' structures, and then in HSE06 (450 eV) from the best of those, at the k-point (¼, ¼, ¼), with Γ too for the band edges. Spin–orbit coupling and zero-point motion are left out. Charged cells have Kumagai and Oba's correction, and vertical levels that of Gake et al., both in our own code, with the film's dielectric constants from perturbation theory in r²SCAN, at Γ in one to three of its cells.", "known_error": "In our tests, mostly on vacancies, H and main-group guests in oxides and nitrides, a site's thermodynamic level in HSE06 moved by 0.05 eV in VASP at the same structures (root mean square), by 0.2 in a cell four times as large, and by 0.2 with 60% more starts, which moved a mean of six sites by 0.1. Most hardly moved, and a few by 1 eV or more. Those starts moved HSE06's vertical levels by 0.4 eV, and formation energies in both HSE06 and r²SCAN by 0.2, apart from two sites in Si₃N₄. Where we compared them, HSE06's gaps of such cells lay from about 1.5 eV under measured ones (SiO₂ and AlN) to about 1 over (Nb₂O₅), so whether a level near an edge is in a real film's gap isn't settled.", "check_against_measurements": "In HSE06, eleven vertical levels in amorphous oxides were 0.9 eV from measured absorption, photoemission and detrapping energies (root mean square), which misses our bar of 0.6, though an absorption also has the attraction that these leave out. The error in a change was 1.2 eV, against 2.1 for predicting none. HSE06's thermodynamic levels in two silicate glasses failed against redox potentials in melts: under 80% of pairs were in order, and changes were worse than predicting none. A melt compensates each charge and these cells don't, and the errors follow the defect's charge, by about 1 eV for each unit.", "definitions": "A level is the Fermi level at which two relaxed charges are equal in energy, whatever barrier lies between them. A vertical level keeps the atoms of its first charge, and has no attraction between electron and hole. Each method's edges are its own highest filled and lowest empty levels of the same cell with nothing added. They can be tail states, and they and the film's own traps can lie on the miscoordinated atoms that a fast quench leaves. U is the level at which a charge gains an electron less that at which it loses one. It is given only at sites where every carrier is on or beside the defect, and the spin on the W changes in both steps with no bond between anions made or broken, so its mean needn't be the difference of the mean levels. A carrier counts as spread if under about half of it lies in a sphere of 15 atoms' volume. So small a cell can't hold a shallow, hydrogen-like state. A state with no unpaired electron is spin-restricted. Each method has its own state of each charge, which is the lowest that it found, except that one with a spread carrier has to be 0.7 eV lower to count, and one with a carrier trapped elsewhere 0.5 eV. Charges that weren't tried can be lower, as the film itself can trap further carriers. A bond is any contact within 0.45 Å of the covalent radii's sum that no third atom bridges at over 80°. Formation energies have the Fermi level at the method's own valence edge, and exchange atoms with bcc W and α-Ga. They leave out what the glass itself gained, where undoing the defect shows a gain. If the W held all the change, its formal valence would be the charge plus 3.", "charges_tried": ["+3", "+2", "+1", "0", "−1"], "sites": 6, "levels": [{"charges": "+3/+2", "above_valence_edge_in_hse06_ev": {"mean": 2.64, "standard_deviation": 0.24, "sites": 5}, "below_conduction_edge_in_hse06_ev": {"mean": 0.03, "standard_deviation": 0.22, "sites": 5}, "above_valence_edge_by_site_in_hse06_ev": [3.0, 2.78, 2.49, 2.51, 2.45, null], "above_valence_edge_where_all_carriers_are_on_or_beside_the_defect_in_hse06_ev": {"mean": 2.56, "standard_deviation": 0.15, "sites": 4}, "above_valence_edge_in_r2scan_ev": {"mean": 1.9, "standard_deviation": 0.19, "sites": 4}, "notes_on_hse06": ["At 2 of the 6 sites it lies above the conduction edge, so charge +2 is at best metastable.", "At 1 of the 6 sites a carrier lies mainly on the film's atoms beyond the defect's first neighbours at charge +2, in a trap that the film has anyway or that the defect made.", "At 1 of the 6 sites there is no value, as a carrier is spread over the cell at charge +2."]}, {"charges": "+2/+1", "above_valence_edge_in_hse06_ev": {"mean": 2.72, "standard_deviation": 0.71, "sites": 4}, "below_conduction_edge_in_hse06_ev": {"mean": 0.0, "standard_deviation": 0.77, "sites": 4}, "above_valence_edge_by_site_in_hse06_ev": [1.75, 3.21, 3.3, 2.6, null, null], "above_valence_edge_where_all_carriers_are_on_or_beside_the_defect_in_hse06_ev": {"mean": 3.04, "standard_deviation": 0.38, "sites": 3}, "above_valence_edge_in_r2scan_ev": {"mean": 1.65, "standard_deviation": 0.69, "sites": 3}, "notes_on_hse06": ["At 2 of the 6 sites it lies above the conduction edge, so charge +1 is at best metastable.", "At 1 of the 6 sites a carrier lies mainly on the film's atoms beyond the defect's first neighbours at charge +2 and +1, in a trap that the film has anyway or that the defect made.", "At 1 of the 6 sites there is no value, as a carrier is spread over the cell at charge +1.", "At 1 of the 6 sites there is no value, as a carrier is spread over the cell at charge +2."]}, {"charges": "+1/0", "above_valence_edge_in_hse06_ev": {"mean": 3.28, "sites": 1}, "below_conduction_edge_in_hse06_ev": {"mean": -0.5, "sites": 1}, "above_valence_edge_by_site_in_hse06_ev": [null, null, null, 3.28, null, null], "above_valence_edge_in_r2scan_ev": {"mean": 2.5, "sites": 1}, "notes_on_hse06": ["At 4 of the 6 sites there is no value, as a carrier is spread over the cell at charge 0.", "At 1 of the 6 sites it lies above the conduction edge, so charge 0 is at best metastable.", "At 1 of the 6 sites there is no value, as a carrier is spread over the cell at charge +1 and 0."]}, {"charges": "0/−1", "above_valence_edge_in_hse06_ev": {"mean": 3.91, "sites": 1}, "below_conduction_edge_in_hse06_ev": {"mean": -1.13, "sites": 1}, "above_valence_edge_by_site_in_hse06_ev": [null, null, null, 3.91, null, null], "above_valence_edge_in_r2scan_ev": {"mean": 2.52, "sites": 1}, "notes_on_hse06": ["At 5 of the 6 sites there is no value, as a carrier is spread over the cell at charge 0 and −1.", "At 1 of the 6 sites it lies above the conduction edge, so charge −1 is at best metastable."]}, {"charges": "+3/+1", "above_valence_edge_in_hse06_ev": {"mean": 2.72, "standard_deviation": 0.25, "sites": 5}, "below_conduction_edge_in_hse06_ev": {"mean": 0.01, "standard_deviation": 0.31, "sites": 5}, "above_valence_edge_by_site_in_hse06_ev": [2.37, 3.0, 2.89, 2.55, null, 2.77], "above_valence_edge_where_all_carriers_are_on_or_beside_the_defect_in_hse06_ev": {"mean": 2.81, "standard_deviation": 0.23, "sites": 3}, "above_valence_edge_in_r2scan_ev": {"mean": 1.74, "standard_deviation": 0.22, "sites": 4}, "notes_on_hse06": ["At 3 of the 6 sites it lies above the conduction edge, so charge +1 is at best metastable.", "At 2 of the 6 sites a carrier lies mainly on the film's atoms beyond the defect's first neighbours at charge +1, in a trap that the film has anyway or that the defect made.", "At 1 of the 6 sites there is no value, as a carrier is spread over the cell at charge +1."]}], "vertical_levels": [{"from_charge": "+2", "to_charge": "+3", "above_valence_edge_in_hse06_ev": {"mean": 1.12, "standard_deviation": 0.15, "sites": 4}, "below_conduction_edge_in_hse06_ev": {"mean": 1.53, "standard_deviation": 0.27, "sites": 4}, "above_valence_edge_by_site_in_hse06_ev": [null, 1.12, 1.07, 0.97, 1.32, null], "notes_on_hse06": ["At 2 of the 6 sites there is no value, as a carrier lay away from the defect, the orbital nearest the gap wasn't the defect's, the changed state wasn't found on it, or a calculation failed. The mean leaves such sites out."]}, {"from_charge": "+1", "to_charge": "+2", "above_valence_edge_in_hse06_ev": {"mean": 1.48, "standard_deviation": 0.67, "sites": 3}, "below_conduction_edge_in_hse06_ev": {"mean": 1.22, "standard_deviation": 0.76, "sites": 3}, "above_valence_edge_by_site_in_hse06_ev": [null, 2.14, 1.52, 0.79, null, null], "notes_on_hse06": ["At 3 of the 6 sites there is no value, as a carrier lay away from the defect, the orbital nearest the gap wasn't the defect's, the changed state wasn't found on it, or a calculation failed. The mean leaves such sites out."]}, {"from_charge": "0", "to_charge": "+1", "above_valence_edge_in_hse06_ev": {"mean": 2.28, "sites": 1}, "below_conduction_edge_in_hse06_ev": {"mean": 0.51, "sites": 1}, "above_valence_edge_by_site_in_hse06_ev": [null, null, null, 2.28, null, null], "notes_on_hse06": ["At 5 of the 6 sites there is no value, as a carrier lay away from the defect, the orbital nearest the gap wasn't the defect's, the changed state wasn't found on it, or a calculation failed. The mean leaves such sites out."]}, {"from_charge": "−1", "to_charge": "0", "above_valence_edge_in_hse06_ev": {"mean": 2.79, "sites": 1}, "below_conduction_edge_in_hse06_ev": {"mean": 0.0, "sites": 1}, "above_valence_edge_by_site_in_hse06_ev": [null, null, null, 2.79, null, null], "notes_on_hse06": ["At 5 of the 6 sites there is no value, as a carrier lay away from the defect, the orbital nearest the gap wasn't the defect's, the changed state wasn't found on it, or a calculation failed. The mean leaves such sites out.", "At 1 of the 6 sites it lies within the conduction band."]}], "u_by_charge_in_hse06_ev": {"+2": {"mean": 0.45, "standard_deviation": 0.36, "sites": 3}, "+1": {"mean": 0.68, "sites": 1}, "0": {"mean": 0.63, "sites": 1}}, "states_in_hse06": [{"charge": "+3", "sites_where_it_is_the_lowest_of_the_charges_tried_somewhere_in_the_gap": 6, "sites_by_unpaired_electrons": {"0": 6}, "bonds_of_the_added_W": {"O": {"mean_number": 5.3, "mean_length_angstrom": 1.9}}, "formation_energy_in_r2scan_ev": {"mean": -4.66, "standard_deviation": 0.53, "sites": 6}}, {"charge": "+2", "sites_by_where_its_carriers_lie": {"on or beside the defect": 4, "some trapped elsewhere in the film": 1, "some spread over the cell": 1}, "sites_where_it_is_the_lowest_of_the_charges_tried_somewhere_in_the_gap": 3, "sites_by_unpaired_electrons": {"1": 5}, "sites_by_element_with_most_spin": {"W": 4, "In": 1}, "the_guests_spin_and_bonds_are_of": "the 4 of these sites with no carrier elsewhere", "spin_on_the_added_W_where_the_state_has_unpaired_electrons": {"mean": 0.71, "standard_deviation": 0.02, "sites": 4}, "bonds_of_the_added_W": {"O": {"mean_number": 5.0, "mean_length_angstrom": 1.91}}, "formation_energy_in_r2scan_ev": {"mean": -2.56, "standard_deviation": 0.27, "sites": 4}}, {"charge": "+1", "sites_by_where_its_carriers_lie": {"on or beside the defect": 3, "some trapped elsewhere in the film": 2, "some spread over the cell": 1}, "sites_where_it_is_the_lowest_of_the_charges_tried_somewhere_in_the_gap": 2, "sites_by_unpaired_electrons": {"0": 3, "2": 2}, "sites_by_element_with_most_spin": {"W": 2}, "the_guests_spin_and_bonds_are_of": "the 3 of these sites with no carrier elsewhere", "spin_on_the_added_W_where_the_state_has_unpaired_electrons": {"mean": 1.44, "standard_deviation": 0.08, "sites": 2}, "bonds_of_the_added_W": {"O": {"mean_number": 5.0, "mean_length_angstrom": 1.97}, "In": {"mean_number": 0.3, "mean_length_angstrom": 2.77}}, "formation_energy_in_r2scan_ev": {"mean": -1.32, "standard_deviation": 0.91, "sites": 4}}, {"charge": "0", "sites_by_where_its_carriers_lie": {"some spread over the cell": 5, "on or beside the defect": 1}, "sites_where_it_is_the_lowest_of_the_charges_tried_somewhere_in_the_gap": 0, "sites_by_unpaired_electrons": {"1": 1}, "sites_by_element_with_most_spin": {"W": 1}, "spin_on_the_added_W_where_the_state_has_unpaired_electrons": {"mean": 0.74, "sites": 1}, "bonds_of_the_added_W": {"O": {"mean_number": 5.0, "mean_length_angstrom": 2.0}, "In": {"mean_number": 1.0, "mean_length_angstrom": 2.71}}, "formation_energy_in_r2scan_ev": {"mean": 1.32, "sites": 1}}, {"charge": "−1", "sites_by_where_its_carriers_lie": {"some spread over the cell": 5, "on or beside the defect": 1}, "sites_where_it_is_the_lowest_of_the_charges_tried_somewhere_in_the_gap": 0, "sites_by_unpaired_electrons": {"2": 1}, "sites_by_element_with_most_spin": {"W": 1}, "spin_on_the_added_W_where_the_state_has_unpaired_electrons": {"mean": 1.45, "sites": 1}, "bonds_of_the_added_W": {"O": {"mean_number": 5.0, "mean_length_angstrom": 2.1}, "In": {"mean_number": 1.0, "mean_length_angstrom": 2.69}}, "formation_energy_in_r2scan_ev": {"mean": 3.84, "sites": 1}}], "film": {"cells": 6, "atoms_in_a_cell": {"Ga": 15, "In": 15, "O": 60, "Zn": 15}, "atoms_of_all_its_cells_by_number_of_bonds_in_r2scan": {"Ga": {"4": 48, "5": 37, "6": 5}, "In": {"5": 43, "6": 47}, "O": {"2": 1, "3": 147, "4": 210, "5": 2}, "Zn": {"3": 1, "4": 60, "5": 28, "6": 1}}, "density_in_r2scan_rvv10_g_per_cm3": 6.09, "static_dielectric_constant_in_r2scan": 12.78, "electronic_dielectric_constant_in_r2scan": 4.14, "gap_in_hse06_ev": 2.69, "gap_in_r2scan_ev": 1.5, "cells_found_to_trap_one_hole_stably_with_nothing_added_in_hse06": "6 of 6", "level_of_that_hole_above_valence_edge_in_hse06_ev": {"mean": 0.62, "standard_deviation": 0.11, "sites": 6}, "cells_found_to_trap_one_electron_stably_with_nothing_added_in_hse06": "0 of 6"}, "run_times": ["a batch of r²SCAN relaxations in our DFT code, 146 runs (105 atoms): 16 to 1,095 s each on 16 vCPUs (AMD EPYC, Intel Xeon).", "a batch of r²SCAN single points in our DFT code, 6 runs (105 atoms): 10 to 14 s each on 16 vCPUs (AMD EPYC).", "a batch of HSE06 relaxations in our DFT code, 50 runs (105 atoms): 87 to 2,149 s each on 16 vCPUs (AMD EPYC).", "a batch of HSE06 single points in our DFT code, 10 runs (105 atoms): 35 to 817 s each on 16 vCPUs (AMD EPYC)."]}